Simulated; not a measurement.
{"formula": "Tl2Mg(SeO3)2", "space_group": "R-3m", "property": "spin–orbit splittings at the band edges", "method": {"name": "r²SCAN with spin–orbit coupling", "program": "dft", "known_error": "In our tests on 11 semiconductors with no atom heavier than tellurium, r²SCAN's split-off energies were typically 5% under the measured ones (in Carrier and Wei, arXiv:cond-mat/0403409), while its gaps are usually too narrow, and its spin splittings have had only one test against measurement (Sakano et al., arXiv:1205.3005)."}, "notes": ["The bands, and so the gap, were made self-consistent with spin–orbit coupling, with no atom moved.", "The crystal has an inversion, which with time reversal keeps every level twofold, so no band's spins are split.", "The remaining notes are on the crystal's structure and ground state.", "The gap in r²SCAN is typically 20 to 30% too narrow, by our tests.", "With spin–orbit coupling a gap in r²SCAN is usually too narrow, so it needn't be nearer the real one than the gap without."], "structure": {"cell": {"a": 5.568, "c": 19.464}, "sites": [["Tl", "6c", 0, 0, 0.1959], ["Mg", "3a", 0, 0, 0], ["Se", "6c", 0, 0, 0.3646], ["O", "18h", 0.1602, 0.8398, 0.599]], "relaxed_in": "r²SCAN", "starting_structure": "a guess, made by putting other elements into another crystal's structure, and relaxing or resizing it with learned potentials"}, "values": {"r²SCAN_gap_without_the_coupling_eV": 3.52, "r²SCAN_gap_with_the_coupling_eV": 2.97, "valence_top_at": "Γ", "conduction_bottom_at": "Γ", "valence_spin_splitting_meV": 0, "valence_spin_splitting_coefficient_α_eV_Å": 0, "conduction_spin_splitting_meV": 0, "conduction_spin_splitting_coefficient_α_eV_Å": 0}, "ground_state": {"method": "r²SCAN", "program": "dft", "energy_above_hull_meV_per_atom": 0, "magnetic_order": "none"}, "notes_on_the_results": {"notes": ["Without the coupling, neither edge is a threefold level that lies clear of the other bands, so no split-off energy is given."]}, "run_times": {"this_property": ["r²SCAN+SOC single point with band energies (11 atoms, 4×4×4 k-mesh, with a search for the band edges over many further k-points): 9 s on 16 vCPUs (Intel Xeon)."]}}